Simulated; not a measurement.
{"subject": "Diffusion of one Ti adatom on Ir(111) under 3% of biaxial tension", "series": ["Adatoms on Ir(111) under 3% of biaxial tension, in which the adatom changes", "Ti adatoms on Ir(111), under strain, in which the biaxial strain changes"], "substrate": "The cell has Ir₆₄ and one adatom, in 11.17 × 11.17 Å at 60°, and is 22.1 Å high. It was cut from the fcc crystal (a = 3.834 Å in r²SCAN+rVV10), with close-packed rows along x, and its lowest 32 atoms are held. The clean slab was relaxed in each semilocal method, also from one random shake, which found nothing lower by over 0.02 eV. No other reconstruction was tried, whatever the real face does.", "method": {"r²SCAN+rVV10": "Plane-wave PAW in the DFT code, with a cutoff of 570 eV (the middle of a smooth one), 3 × 3 k-points centred on Γ, Gaussian smearing of 0.15 eV extrapolated to zero, and a dipole correction. Sites and saddles were run without spin, unless a test of each found a lower magnetic state. Each site and saddle is converged to 0.03 eV/Å on DFT's own forces, and each saddle's DFT curvature along its path is negative or nearly zero, unless a doubt says otherwise. Forces had an SCF tolerance of 1e-6 eV an atom, which is looser than the default. Each energy had the default, and the program's search for lower electronic states.", "PBEsol": "Converged in the same way at its own lattice constant (-0.1%), with a cutoff of 420 eV. Its points began at r²SCAN+rVV10's, and it had no search of its own for other sites or paths.", "RPBE": "Converged in the same way at its own lattice constant (+1.4%), with a cutoff of 420 eV. Its points began at r²SCAN+rVV10's, and it had no search of its own for other sites or paths.", "search": "The learned potential PET-MAD-S v1.6.0 and then PET-OMat-S v1.0.0, corrected to this case's 11 r²SCAN+rVV10 points, proposed the structures. From 6 unlike places it found 2 sites and traced 2 paths between sites, and 1 exchange with one surface atom, of which DFT followed the lowest if it came within about 0.6 eV of the hops. Every energy here is DFT's, but which sites a saddle joins, and the stability of each point in other directions, rest on that corrected potential. An exchange that DFT didn't follow can still end far below the adatom's lowest site.", "left_out": "The energies have no zero-point or thermal part, and no spin–orbit coupling. The cell is neutral, and the surface has no defects but those named."}, "known_errors": ["No measurement on a strained, capped, alloyed or partly covered metal was compared. Against 87 measured barriers on flat faces, mostly of metals, r²SCAN+rVV10's median error is 26% (0.08 eV), more often too high than too low, which misses our mark of 20%. Between cases that share an adatom or a substrate and differ by over 0.1 eV, it has the right order in 169 of 186 pairs, with a mean error of 47% of the mean difference. The measurements have errors too, and those of different laboratories sometimes differ severalfold. On the 67 that all three have, the median errors are 25% in r²SCAN+rVV10, 26% in PBEsol and 19% in RPBE.", "Against 26 measured adsorption energies of metal atoms, nearly all on metals, r²SCAN+rVV10's median error is 26% (0.53 eV; always guessing the measured median gives 15%), and it binds too strongly in 21. That misses our mark of 10%.", "A harder search from other starts, begun on another potential, was made for 24 random cases of this sort. It changed none of 31 barriers by over 0.03 eV, and 2 more had a value in only one of the searches. Rearranged structures are only met by chance, and it met one over 0.1 eV below the usual search's lowest in 1 of those cases. In one its lowest site was 1.6 eV (20%) higher.", "In 15 random cases on flat metals, two more layers with a finer k-mesh and more vacuum changed barriers by a mean of 0.01 eV (2% of their mean size) and at most 0.03 eV, and adsorption energies by a mean of 0.04 eV (1% or less of their mean size) and at most 0.14 eV. In 1 case the larger cell gave no barrier. In one more the two cells' lowest sites were unlike structures, 2.8 eV apart.", "In 11 random cases on flat metals, a wider cell changed barriers by a mean of 0.01 eV (3% of their mean size) and at most 0.07 eV, and adsorption energies by a mean of 0.04 eV (1% of their mean size) and at most 0.11 eV. In one more the two cells' lowest sites were unlike structures, 1.1 eV apart."], "meanings": "An adsorption energy is from the clean slab and the free atom, and is negative where the atom binds. A barrier for hopping is the highest saddle on the lowest route that was found from the adatom's lowest site to a copy of it, less that site's energy. A structure counts as rearranged, and not as a site, if an atom of the slab has left its place, or if the adatom lies over 2 Å below where it would touch the slab from above (by covalent radii).", "doubts": ["Some of these results are doubtful; see the notes after them."], "energies_eV": {"barrier for hopping, in the easiest direction": {"r²SCAN+rVV10": 0.459, "PBEsol": 0.454, "RPBE": 0.42}, "adsorption energy": {"r²SCAN+rVV10": -6.789, "PBEsol": -7.518, "RPBE": -6.426}}, "agreement_between_methods": ["The barrier for hopping spans 0.039 eV among these 3 methods, or 9% of their mean size.", "The adsorption energy spans 1.092 eV among these 3 methods, or 16% of their mean size.", "They agree on the sign of each energy that more than one of them gives."], "rates_per_second": {"about": "At 25, 100, 250 and 400 °C, for crossing one copy of that saddle from the site that its barrier counts from, by transition-state theory with no tunnelling or recrossing. Every method takes r²SCAN+rVV10's prefactors, which treat the adatom alone, on a held slab, as a quantum harmonic oscillator. The prefactors haven't been checked against measurements, and an error of 0.1 eV in a barrier changes a rate 49-fold at 25 °C and 5.6-fold at 400 °C.", "hopping, in the easiest direction": {"prefactor": "3.7e12, 3.7e12, 3.7e12, 3.7e12 (from vibrations of 4.6, 4.6 and 9.7 THz at the site, and 5.8 and 9.5 THz across the saddle)", "r²SCAN+rVV10": "6.5e4, 2.3e6, 1.4e8, 1.3e9", "PBEsol": "7.9e4, 2.7e6, 1.6e8, 1.5e9", "RPBE": "3.0e5, 7.9e6, 3.3e8, 2.6e9", "fastest_over_slowest": "4.6, 3.4, 2.4, 2"}}, "routes_in_r²SCAN+rVV10": {"barrier for hopping, in the easiest direction": "Routes of this height span the whole plane. On the corrected potential one of them has 2 moves, of 1.6 and 1.6 Å, and advances by (1.4, 2.4) Å."}, "sites_and_saddles_in_r²SCAN+rVV10": {"lowest site": {"place": "an hcp hollow (above an atom of the second layer)", "nearest_neighbours_A": "1 Ir at 2.37, 2 Ir at 2.38", "height_over_the_clean_slab's_outermost_atom_A": 1.66, "most_displaced_atom_of_the_slab": "Ir, by 0.15 Å", "adatom's_Bader_charge_e": 1.35, "adatom's_Hirshfeld_moment_muB": 0.0, "change_in_the_work_function_eV": -1.01, "atoms_around_the_adatom_A": "Ti 0.00 0.00 0.00; Ir -1.51 0.87 -1.61; Ir 1.51 0.87 -1.61; Ir 0.00 -1.75 -1.61; Ir 0.00 3.25 -1.65; Ir -2.81 -1.62 -1.65; Ir 2.81 -1.62 -1.65; Ir 0.00 0.00 -3.78"}, "saddle of the hop": {"energy_over_the_lowest_site_eV": 0.459, "place": "0.2 Å from a bridge", "nearest_neighbours_A": "2 Ir at 2.28, 1 Ir at 2.73", "height_over_the_clean_slab's_outermost_atom_A": 1.68, "most_displaced_atom_of_the_slab": "Ir, by 0.19 Å", "adatom's_Bader_charge_e": 1.34, "adatom's_Hirshfeld_moment_muB": 0.0, "change_in_the_work_function_eV": -1.03, "adatom's_rough_share_of_the_motion_along_the_path": 0.92, "atoms_around_the_adatom_A": "Ti 0.00 0.00 0.00; Ir 1.58 -0.16 -1.64; Ir -1.58 -0.16 -1.64; Ir 0.00 2.22 -1.59; Ir 0.00 -2.62 -1.63; Ir 0.00 -0.98 -3.80; Ir 2.83 2.25 -1.68; Ir -2.83 2.25 -1.68; Ir 2.81 -2.62 -1.69; Ir -2.81 -2.62 -1.69"}, "other site 1": {"energy_over_the_lowest_site_eV": 0.335, "place": "an fcc hollow (above no atom of the second layer)", "nearest_neighbours_A": "3 Ir at 2.37", "height_over_the_clean_slab's_outermost_atom_A": 1.73, "most_displaced_atom_of_the_slab": "Ir, by 0.13 Å", "adatom's_Bader_charge_e": 1.34, "adatom's_Hirshfeld_moment_muB": 0.0, "change_in_the_work_function_eV": -1.05, "atoms_around_the_adatom_A": "Ti 0.00 0.00 0.00; Ir -1.48 -0.85 -1.64; Ir 0.00 1.71 -1.64; Ir 1.48 -0.85 -1.64; Ir -2.82 1.63 -1.71; Ir 0.00 -3.26 -1.71; Ir 2.82 1.63 -1.71; Ir -1.38 0.80 -3.86; Ir 0.00 -1.60 -3.86; Ir 1.38 0.80 -3.86"}}, "clean_surface": {"work_function_eV": {"r²SCAN+rVV10": 5.58, "PBEsol": 5.58, "RPBE": 5.31}, "top_layer's_d_band_centre_from_the_Fermi_level_eV": {"r²SCAN+rVV10": {"Ir": -2.11}}}, "free_atom": {"moment_muB": {"r²SCAN+rVV10": 4.0, "PBEsol": 4.0, "RPBE": 3.7}, "note": "Each is that method's lowest state, while the real atom has 2 unpaired electrons (by ASE's table)."}, "notes_on_the_results": {"doubts": ["For the lowest site, other site 1 and clean slab, the program warned in r²SCAN+rVV10 that it couldn't rule out a lower magnetic state."]}, "run_times": ["r²SCAN+rVV10 relaxation of a bulk metal in the DFT code (1 atoms): 12 s on 8 vCPUs (AMD EPYC).", "r²SCAN+rVV10 relaxation of a clean slab (64 atoms): 1,536 s on 16 vCPUs (AMD EPYC).", "search for sites and paths on the learned potential PET-MAD-S v1.6.0 (65 atoms): 145 s on 8 vCPUs (Intel Xeon).", "r²SCAN+rVV10 single points that steer the search in the DFT code, 2 runs (65 atoms): 21 to 23 s each on one H100.", "search for sites and paths on the learned potential PET-OMat-S v1.0.0, corrected to the DFT points so far, 2 runs (65 atoms): 145 to 201 s each on 8 vCPUs (AMD EPYC).", "r²SCAN+rVV10 points that settle a minimum, and its search for lower states, in the DFT code, 2 runs (65 atoms): 75 to 87 s each on one H100.", "r²SCAN+rVV10 points that settle a saddle, and its search for lower states, in the DFT code (65 atoms): 80 s on one H100.", "r²SCAN+rVV10 single point of a clean slab, with the search for lower states, in the DFT code (64 atoms): 1,918 s on 16 vCPUs (AMD EPYC).", "r²SCAN+rVV10 states of a free atom in the DFT code (1 atoms): 54 s on 8 vCPUs (AMD EPYC).", "r²SCAN+rVV10 single points for the adatom's vibrations in the DFT code, 2 runs (65 atoms): 27 to 33 s each on one H100.", "PBEsol relaxation of a bulk metal in the DFT code (1 atoms): 8 s on 8 vCPUs (AMD EPYC).", "PBEsol relaxation of a clean slab, 2 runs (64 atoms): 31 to 335 s each on 16 vCPUs (AMD EPYC).", "PBEsol single point of a clean slab, with the search for lower states, in the DFT code (64 atoms): 379 s on 16 vCPUs (AMD EPYC).", "PBEsol states of a free atom in the DFT code (1 atoms): 24 s on 8 vCPUs (AMD EPYC).", "PBEsol points that settle a minimum, and its search for lower states, in the DFT code (65 atoms): 25 s on one H100.", "PBEsol points that settle a saddle, and its search for lower states, in the DFT code (65 atoms): 30 s on one H100.", "RPBE relaxation of a bulk metal in the DFT code (1 atoms): 9 s on 8 vCPUs (AMD EPYC).", "RPBE relaxation of a clean slab, 2 runs (64 atoms): 33 to 1,202 s each on 16 vCPUs (AMD EPYC, Intel Xeon).", "RPBE single point of a clean slab, with the search for lower states, in the DFT code (64 atoms): 307 s on 16 vCPUs (AMD EPYC).", "RPBE states of a free atom in the DFT code (1 atoms): 65 s on 8 vCPUs (AMD EPYC).", "RPBE points that settle a minimum, and its search for lower states, in the DFT code (65 atoms): 23 s on one H100.", "RPBE points that settle a saddle, and its search for lower states, in the DFT code (65 atoms): 27 s on one H100."]}